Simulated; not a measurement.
{"formula": "TaGa2", "space_group": "Cmcm", "property": "surface energy and work function", "of": {"face": "(0 1 0)", "terminations": ["2 Ga, with Ta at 2.16 Å beneath it as cut", "Ta, with Ga at 0.30 Å beneath it as cut"]}, "method": {"name": "r²SCAN on a slab", "program": "dft", "known_error": "In our r²SCAN tests, work functions were 0.2 eV too low on average and up to 0.7 (37 faces of 16 crystals), and five elements' mean surface energies within 21% of measurement; compounds' are untested."}, "notes": ["The surface stress is rough: in our test on one face of a metal, it went from 0.8 to 1.9 N/m with the mesh and the thickness.", "The cut breaks 28.3 Ga–Ga (3.09 to 3.11 Å) and 28.3 Ta–Ga (2.83 to 2.90 Å) bonds per nm², for the two new faces together.", "The slab's two sides differ, so its energy and stress are their means, and any pair of numbers is in the order of the terminations.", "The slab is bare and stoichiometric. A learned potential (PET-OMat) chose its cut and starting positions, from which r²SCAN relaxed it, with its middle held. A reconstruction may have been missed, and no other thickness was tried.", "The values leave out spin–orbit coupling."], "structure": {"cell": {"a": 3.802, "b": 13.592, "c": 3.718}, "sites": [["Ta", "4c", 0, 0.0908, 0.25], ["Ga", "4c", 0, 0.4315, 0.25], ["Ga", "4c", 0, 0.7522, 0.25]], "relaxed_in": "r²SCAN", "starting_structure": "a calculated one from the Alexandria database", "slab": {"atoms": 12, "thickness_A": 13.6, "surface_cell": {"a": 3.72, "b": 3.8, "gamma": 90.0}}}, "values": {"mean_surface_energy_J_per_m2": 1.62, "work_function_eV": [4.29, 3.94], "mean_tensile_surface_stress_averaged_over_directions_N_per_m": -0.1, "outer_atoms_move_out_from_slab_middle_A": [{"Ga": -0.09}, {"Ta": -0.23}]}, "ground_state": {"method": "r²SCAN", "program": "dft", "energy_above_hull_meV_per_atom": 23, "magnetic_order": "none"}, "run_times": {"this_property": ["The learned potential PET-OMat, first guess at the structure, which DFT may not use (6 atoms): 9 s on 4 vCPUs (AMD EPYC).", "The learned potential PET-OMat, screening and relaxations of candidate slabs, 3 runs (at most 112 atoms): from 26 s (1 face) to 2.8 min (13 faces) on 16 vCPUs, summing to 3.8 min.", "r²SCAN relaxation in a fixed cell (12 atoms, 100 k-points, cell with vacuum, 6 steps): 34 s on 4 vCPUs (Intel Xeon 6975P-C).", "r²SCAN single point, 2 runs: 48 s (6 atoms, 2,250 k-points) and 56 s (12 atoms, 225 k-points, cell with vacuum) on 4 vCPUs (Intel Xeon).", "r²SCAN relaxation in a fixed cell, 3 runs (cell with vacuum): from 42 s (24 atoms, 60 k-points, 6 steps) to 2.3 min (48 atoms, 30 k-points, 7 steps) on 16 vCPUs (Intel Xeon), summing to 3.9 min.", "r²SCAN single point, 6 runs: from 14 s (6 atoms, 2,160 k-points) to 2.4 min (48 atoms, 60 k-points, cell with vacuum) on 16 vCPUs (Intel Xeon), summing to 4.8 min.", "Together these used 3.5 vCPU-hours.", "These runs were for 4 cuts of its faces together."]}}